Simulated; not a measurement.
{"formula": "Cu3SbSe3", "space_group": "Pnma", "property": "the gap and the moments in a hybrid functional", "method": {"name": "a hybrid functional, starting from the crystal as relaxed in r²SCAN", "program": "dft", "settings": {"hybrid": "r2SCANh"}, "run_in": "r²SCANh", "as_run": ["The DFT code calculated the crystal as relaxed in r²SCAN, with no atom moved, in r²SCANh, which has 10% exact exchange at every range, with the rest of exchange and correlation from r²SCAN."], "in_general": "Bands and any moments are made self-consistent in the hybrid from the ground state's magnetic order, with atoms held and without spin–orbit coupling. The less a crystal screens, the more exact exchange it needs. In our tests against 125 nonmagnetic solids' measured gaps, HSE06 was mostly nearer where PBE0 gave under 5 eV, which averaged 0.5 too wide. PBE0 was nearer above. Beyond 6.5 eV both fell short. The DFT code gives the levels and the moments, and our own scripts find the band edges among them."}, "notes": ["The DFT code calculated the crystal as relaxed in r²SCAN, with no atom moved, in r²SCANh, which has 10% exact exchange at every range, with the rest of exchange and correlation from r²SCAN."], "structure": {"cell": {"a": 8.017, "b": 10.604, "c": 6.829}, "sites": [["Cu", "4c", 0.209, 0.25, 0.0532], ["Cu", "8d", 0.1034, 0.0508, 0.2269], ["Sb", "4c", 0.2472, 0.25, 0.6165], ["Se", "4c", 0.0089, 0.25, 0.3555], ["Se", "8d", 0.1576, 0.0598, 0.8449]], "relaxed_in": "r²SCAN", "starting_structure": "a measured one from the Crystallography Open Database"}, "values": {"band_gap_by_r²SCANh_in_eV": 1.26}, "notes_on_the_results": {"notes": ["Band gap (r²SCANh): 1.26 eV, indirect, from Γ to a point near k = (0, 0.23, 0.27). At their nearest, the two edges' k-points lie 0.28 Å⁻¹ apart. The least direct gap is 1.45 eV, at a point near k = (0.16, 0, 0). r²SCAN's own gap is 0.73 eV, from Γ to the zone-boundary point k = (0, 0.5, 0.5), and its least direct gap is 0.89 eV. Here k is in the reciprocal axes of the conventional cell."]}, "run_times": {"this_calculation": ["r²SCANh single point (28 atoms, 36 k-points): 39 s on 32 vCPUs (AMD EPYC).", "r²SCANh single point with band energies (28 atoms, 36 k-points, bands at 8 k-points): 6.3 min on 32 vCPUs (Intel Xeon).", "Together these used 3.7 vCPU-hours."]}}